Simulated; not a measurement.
{"formula": "YbIr2Si2", "space_group": "I4/mmm", "property": "orbital make-up of the electronic states", "method": {"name": "r²SCAN, with Löwdin's projections of the states", "program": "our DFT code", "known_error": "In our tests on 61 crystals, our DFT code and VASP agreed within 0.05 eV on a centre and 1 point on a share nine times in ten, but another choice of orbitals often changes a share by 10 to 60% of itself, and typically moves a centre by 0.1 eV, or by 0.3 for an early metal's d and 0.7 for a metal's p."}, "notes": ["Our DFT code projects the states on free atoms' orbitals, made orthogonal by Löwdin's method, and our own script averages over energy, so counts and shares are approximate.", "A shell's centre is the mean energy of the middle 80% of its filled states, over all its element's atoms, and its marks are the means around their 10% and 90% points. Its count includes its share of the bonds, so a formally empty shell has one too.", "Energies are from the Fermi level, and states are counted down to −12 eV, or −17 for Yb 5d and Si 3p. A shell may have gaps between its marks, so its centre is a mean and needn't be a level. Weight in a distant band can pull a mark far out, and the centre too.", "Densities of states are of both spins, and are converged to about 5%, except beside narrow peaks and in dips. Those at the Fermi level are averaged over about 0.1 eV, so beside a steep edge they take in its tail.", "The rest of the states lies in shells that aren't named, such as most elements' outer s, or in no orbital, as between the atoms. Most metals' empty p shells aren't projected on, so their neighbours' counts and shares take in part of that weight.", "The d shell of Yb is wide enough to take in part of the neighbours' states, so its weight in the filled states and at the Fermi level can be too high.", "These states are calculated without spin–orbit coupling, which would split Ir 5d and Yb 4f.", "The remaining notes are on the crystal's structure and ground state.", "r²SCAN binds trivalent Yb too weakly, by about 0.6 eV for each Yb atom beyond its usual error, and divalent YbCl₂ by 0.4, in our tests against measurement. It also puts Yb's filled 4f levels too high, which narrows the gap of a compound of divalent Yb or closes it."], "caution": "The crystal's structure or ground state is in some doubt; see the notes after the results.", "values": {"filled_shells": {"Yb 5d": {"electrons_per_atom": 2.0, "centre_eV": -4.37, "lower_mark_eV": -10.1, "upper_mark_eV": -0.6}, "Yb 4f": {"electrons_per_atom": 13.6, "centre_eV": -0.53, "lower_mark_eV": -0.7, "upper_mark_eV": -0.3}, "Ir 5d": {"electrons_per_atom": 8.1, "centre_eV": -3.75, "lower_mark_eV": -6.4, "upper_mark_eV": -1.6}, "Si 3p": {"electrons_per_atom": 2.8, "centre_eV": -4.57, "lower_mark_eV": -7.4, "upper_mark_eV": -1.5}}, "states_at_the_fermi_level_per_eV_per_atom": 0.62, "mean_states_per_eV_per_atom_in_ranges_from_the_fermi_level": {"−1.5 to 0 eV": 2.18, "−0.3 to 0 eV": 1.54, "0 to 0.3 eV": 0.39, "0 to 1.5 eV": 0.43}, "shares_at_the_fermi_level_percent": {"Yb 4f": 61, "Ir 5d": 14, "Yb 5d": 10, "Si 3p": 8, "the rest": 7}, "states_at_the_fermi_level_per_eV_per_atom_of_its_element": {"Yb 5d": 0.3, "Yb 4f": 1.87, "Ir 5d": 0.21, "Si 3p": 0.13}}, "structure": {"cell": {"a": 4.064, "c": 9.895}, "sites": [["Yb", "2a", 0, 0, 0], ["Ir", "4d", 0, 0.5, 0.25], ["Si", "4e", 0, 0, 0.3767]], "relaxed_in": "r²SCAN", "starting_structure": "a calculated one from the Open Quantum Materials Database"}, "ground_state": {"method": "r²SCAN", "program": "our DFT code", "energy_above_hull_meV_per_atom": 0, "magnetic_order": "ferromagnetic", "kind_of_order_is_decided_in_this_method": false}, "notes_on_the_results": {"notes": ["Within 1.5 eV of the Fermi level the density of states, per eV and atom and averaged over about 0.1 eV, is highest (7.67) at −0.60 eV. It stays above half of that from −0.68 to −0.43 eV. Within 1.5 eV of the Fermi level it is lowest (0.30) at +0.45 eV.", "The remaining notes are on the crystal's structure and ground state.", "Learned potentials relaxed some other structures of this formula and put them higher, and DFT didn't calculate them, so one may still be lower.", "The magnetic order is undecided, since the lowest states are too close to rank with confidence. DFT often gives a metal weak moments that the real one lacks, so this one's may not be real.", "Spin–orbit coupling takes the ground state's density of states at the Fermi level from 0.62 to 1.07 per eV per atom. So large a change may come from a sharp peak, and is then unreliable.", "Spin–orbit coupling takes the ground state's largest spin moment from 0.26 to 0.16 μB."]}, "run_times": {"this_property": ["Our DFT code, r²SCAN single point with density of states (5 atoms, 10×10×10 k-mesh, 18×18×18 k-mesh for the density of states, spin-polarised): 40 s on 16 vCPUs (Intel Xeon)."]}}